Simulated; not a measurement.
{"material": "amorphous Si₆₆Al₃₄ oxide", "nominal_atomic_percent": {"Al": 12.01, "O": 64.66, "Si": 23.32}, "how_its_cells_were_made": "The learned potential PET-MAD-S 1.6 cooled 6 melts of about 100 atoms (starting temperature 4100 to 4400 K) at 90 to 97 K/ps, with its pressure corrected to DFT's, to 45% of their starting temperature, and then to 300 K in a few ps. VASP, in r²SCAN+rVV10 without spin, then relaxed each glass's atoms and volume at 0 K. Springs kept the hot anions from pairing. So fast a quench leaves more disorder than a real glass has, and the composition may really crystallise or unmix.", "cell": "Number 3 of 6. One cell's values scatter about the glass's.", "atoms_in_the_cell": {"Al": 12, "O": 66, "Si": 24}, "structure": {"method": "A learned potential's quench, last relaxed in r²SCAN+rVV10 by our DFT code.", "cubic_cell_side_angstrom": 11.547, "positions_angstrom": {"Al": [[3.09, 6.25, 2.67], [6.6, 2.34, 2.6], [10.29, 4.69, 1.57], [8.78, 1.75, 4.84], [5.77, 5.51, 2.31], [8.79, 9.51, 3.01], [2.66, 3.97, 4.69], [7.13, 2.67, 10.84], [4.88, 11.02, 6.46], [2.23, 9.11, 5.54], [1.25, 3.87, 2.01], [9.15, 8.35, 6.42]], "O": [[3.51, 7.92, 11.43], [8.64, 2.15, 10.15], [10.35, 9.93, 2.45], [7.18, 4.39, 10.7], [2.51, 9.93, 1.37], [9.95, 0.77, 1.47], [4.9, 0.58, 7.79], [8.72, 0.19, 5.52], [2.21, 9.84, 4.0], [3.3, 7.08, 7.82], [10.16, 9.02, 10.26], [7.05, 6.29, 3.22], [11.25, 3.72, 2.99], [7.76, 7.92, 7.31], [8.04, 4.97, 6.95], [7.6, 10.73, 3.39], [10.46, 4.77, 7.81], [3.41, 5.18, 5.86], [8.72, 9.2, 4.93], [0.33, 5.01, 0.83], [0.9, 9.43, 6.58], [3.82, 9.41, 6.59], [5.91, 4.68, 5.52], [1.04, 3.88, 5.23], [8.16, 8.36, 1.93], [0.79, 0.06, 2.48], [3.5, 2.59, 4.3], [2.28, 4.76, 3.1], [5.48, 8.42, 8.47], [9.99, 4.63, 5.15], [9.37, 6.04, 1.88], [5.68, 1.3, 3.56], [5.81, 1.98, 9.96], [3.93, 0.2, 5.25], [6.41, 10.39, 5.9], [7.35, 6.93, 9.76], [9.57, 3.31, 0.94], [8.45, 2.15, 3.12], [9.57, 11.42, 9.32], [4.51, 6.1, 3.73], [6.85, 6.34, 0.8], [4.22, 5.88, 1.34], [2.5, 5.53, 10.88], [1.01, 8.48, 11.27], [7.4, 0.85, 8.18], [7.74, 9.49, 9.32], [0.6, 10.16, 9.14], [5.93, 3.84, 2.26], [6.11, 3.08, 7.6], [9.99, 6.88, 6.31], [10.02, 9.54, 7.66], [1.4, 5.37, 7.53], [9.67, 1.97, 7.72], [7.69, 2.82, 5.51], [7.38, 1.9, 0.96], [5.07, 5.97, 10.42], [0.58, 2.77, 7.54], [11.5, 10.81, 0.12], [0.6, 4.15, 9.77], [1.89, 3.21, 0.54], [10.62, 2.16, 5.29], [3.31, 0.45, 2.76], [2.11, 7.32, 5.52], [11.54, 0.23, 7.05], [2.05, 7.42, 2.0], [5.18, 7.2, 6.08]], "Si": [[2.22, 10.82, 2.72], [1.36, 4.43, 11.15], [7.06, 8.13, 8.71], [8.94, 1.98, 1.53], [8.79, 1.24, 8.88], [0.09, 9.62, 10.61], [11.04, 1.74, 6.95], [9.28, 9.86, 9.2], [4.14, 1.14, 3.99], [9.57, 5.37, 6.57], [2.25, 8.47, 0.78], [6.67, 5.86, 10.76], [11.03, 11.12, 1.65], [7.97, 6.8, 2.01], [0.38, 4.27, 8.17], [7.7, 10.6, 4.99], [5.96, 1.61, 8.4], [3.83, 6.34, 11.34], [2.4, 6.3, 6.72], [4.48, 8.07, 7.28], [4.9, 5.85, 5.29], [0.06, 10.26, 7.61], [11.15, 3.66, 4.65], [6.96, 3.84, 6.46]]}}, "density": {"method": "The volume that VASP's r²SCAN+rVV10 gave after the learned potential's quench.", "known_error": "It was 4% from the measured density (root mean square) in 45 oxide glasses and dense films.", "g_per_cm3": 2.21}, "thermal_conductivity": {"method": "Calculated by the harmonic theory of Allen and Feldman, in r²SCAN+rVV10 without spin, by our plane-wave PAW DFT code. That relaxed the cell's atoms again at its volume, to 0.003 eV/Å, and found its force constants by perturbation theory, at 500 eV and Γ. They were interpolated to 4×4×4 wavevectors, with the long-ranged forces of the Born charges. A mode's diffusivity sums its couplings to the others by the heat flux, and we gave that sum's delta function a Gaussian's standard deviation of 1.5 meV, which is four spacings of the lower half of the modes. The modes have Bose–Einstein statistics, and the structure is frozen at every temperature. Anharmonicity, the long free paths of sound waves, any electrons' heat and a film's interfaces are left out.", "known_error": "It usually reads low, and it failed its check on films. For about 55 bulk oxide glasses at room temperature, it gave a median 0.8 of the measured value, and 0.65 to 1.1 for eight in ten. About a quarter of those were measured as diffusivities, which we multiplied by our own heat capacities. For 19 oxide and nitride films the median was 0.8 too, but that range was 0.5 to 1.6, and it predicted the changes between one laboratory's films no better than assuming none. In–Zn and In–Ga–Zn oxides read 0.45 to 0.75, and no oxide of Hf or Zr could be checked. Other temperatures are nearly unchecked, and the cold values can be much lower still, as Si₃N₄'s was at 100 K.", "at_300_k_w_per_m_k": 0.858, "along_x_y_and_z_at_300_k_w_per_m_k": [0.885, 0.868, 0.821], "by_temperature_w_per_m_k": {"100 K": 0.427, "150 K": 0.593, "200 K": 0.71, "250 K": 0.794, "300 K": 0.858, "400 K": 0.945, "500 K": 0.999, "600 K": 1.03}}, "dielectric_response": {"method": "Perturbation theory in r²SCAN+rVV10 by our DFT code, on a shifted 2×2×2 mesh, with the ions' part from the harmonic modes at Γ. One soft mode can dominate that part in a cell.", "known_error": "These weren't themselves checked against measurements. In 356 oxide cells both constants were a median 2% above those of a method in VASP, whose static constant erred by about 25% against measured oxides. That one was 1.6 to 1.8 times too high for five of nine films with much La or Zr, and only 0.4 to 0.6 of the four highest measured constants, those of Nb₂O₅, SrTa₂O₆, LaLuO₃ and a bismuth borate.", "electronic_dielectric_constant": 2.17, "static_dielectric_constant": 4.26, "mean_born_charges_e": {"Al": 2.61, "O": -1.61, "Si": 3.13}}, "run_times": ["r²SCAN+rVV10 relaxation, perturbation theory with a field and Allen–Feldman sums in our DFT code (102 atoms): 525 s on 16 vCPUs (AMD EPYC)."]}